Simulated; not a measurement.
{"formula": "Ba2ZnF6", "space_group": "I4/mmm", "property": "a calculation that gave no result", "of": {"calculation": "the study of a defect", "settings": {"put": "Cr", "on": "Zn", "light": true}}, "method": {"name": "the study of a defect, for the crystal as relaxed in r²SCAN", "program": "VASP 6.6.1"}, "notes": ["The remaining notes are on the crystal's structure and ground state.", "The gap of a halide in r²SCAN is typically 25 to 35% too narrow, by our tests."], "structure": {"cell": {"a": 4.122, "c": 15.965}, "sites": [["Ba", "4e", 0, 0, 0.3496], ["Zn", "2a", 0, 0, 0], ["F", "4c", 0, 0.5, 0], ["F", "4d", 0, 0.5, 0.25], ["F", "4e", 0, 0, 0.1212]], "relaxed_in": "r²SCAN", "starting_structure": "a calculated one from the Materials Project"}, "ground_state": {"method": "r²SCAN", "program": "our DFT code", "energy_above_hull_meV_per_atom": 4, "magnetic_order": "none"}, "notes_on_the_results": {"notes": ["Its levels aren't settled, since at a charge of +4 and +2 a run didn't finish or didn't settle."]}, "run_times": {"this_calculation": ["Our DFT code, r²SCAN single point (9 atoms, 64 k-points): 5 s on 4 vCPUs (AMD EPYC).", "Our DFT code, HSE06 single point with band energies (9 atoms, 75 k-points, bands at 1 k-point): 26 s on 16 vCPUs (AMD EPYC).", "Our DFT code, r²SCAN single point with band energies (9 atoms, 147 k-points, bands at 4 k-points): 6 s on 4 vCPUs (AMD EPYC).", "Our DFT code, r²SCAN DFPT Γ-point phonons, permittivity and Born charges with their ground state (9 atoms, 64 k-points, further k-points of its own for the field's response): 30 s on 4 vCPUs (AMD EPYC)."]}}